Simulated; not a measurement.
{"material": "amorphous SiO₂/largely crystalline HfO₂ with an oxide layer of 50% Ga and 50% Ti", "family": "dipole layers between amorphous silica and largely crystalline hafnia", "design": {"dopant": "Ga", "codopant": "Ti", "share": 50}, "added_cations_1e14_per_cm2": {"Ga": 3.63, "Ti": 3.63}, "method": "Learned potentials made this structure. NEP89 quenched the two films, and PET-MAD relaxed them, and then, with every mass set to 25 u, melted the middle of the stack at 5000 K, held it at 3200 K for 4.5 ps, cooled it to 1400 K in 9 ps and then to 100 K, and relaxed it. r²SCAN at 500 eV (PAW, Γ point, dipole correction) then relaxed it for up to 12 steps, towards 0.12 eV/Å. Atoms tagged 0 stayed where the potentials put them, and those tagged 2 moved as one body. The undoped stacks' and crystalline oxides' values were calculated beforehand in the DFT code, with the same PAW files. A threshold shift is the vacuum step of a blank, which is the same stack with a layer of HfO₂, less this stack's.", "check_against_measurements": "This method missed its check: for six elements, differences between mean shifts were 0.32 V off, where 0.25 was allowed and predicting no change gives 0.44. That supports a large change's direction, and not its size. The other quantities are unchecked. No measured shift was compared for Ga. Measured with Ti alone, in other stacks: about +0.25 V for 1 nm of its oxide (Maeng et al., Applied Physics Letters 96, 082905, 2010).", "limits": "There is no silicon channel, gate metal or fixed charge, and the layer was put at the interface by hand. The potentials have no explicit long-range electrostatics. PET-MAD's energies favour large dipoles more than r²SCAN's do, so it probably exaggerates differences between layers. The slab's free faces can set its gap. The melt's height is fixed by an assumed volume for each oxide, which the added thickness mostly repeats.", "note": "This is one small glass. Its step scatters from glass to glass by 0.6 to 1.2 V, depending on the layer, so only the mean of many is a prediction. A state's shares are as the DFT code divides it among the atoms, and another division would give other shares.", "zero_of_the_shifts": "The blank only adds HfO₂ to HfO₂, which should shift nothing, yet its vacuum step lies 0.26 ± 0.05 V from that of the stack with no layer, for an unknown cause. So the zero of these shifts is unsure by about that much, and those from the blank were mostly more negative than the measured ones.", "threshold_shift_of_all_cells_V": {"mean": 0.102, "standard_error": 0.063, "cells": 127, "mean_from_the_stack_with_no_layer": 0.364}, "r2SCAN": {"vacuum_step_hafnia_less_silica_eV": -1.19, "slab_gap_eV": 2.89, "highest_filled_state_shares": {"O": 0.95, "Si": 0.0, "Hf": 0.05, "Ga": 0.0, "Ti": 0.0}, "lowest_empty_state_shares": {"O": 0.19, "Si": 0.0, "Hf": 0.03, "Ga": 0.01, "Ti": 0.77}, "threshold_shift_V": -0.737, "largest_force_left_eV_per_angstrom": 0.273, "dopants": {"Ga": {"effective_coordination_number": 4.34, "oxygen_bond_angstrom": 1.902, "share_of_its_oxygens_on_Si": 0.31, "share_of_its_oxygens_on_Hf": 0.81}, "Ti": {"effective_coordination_number": 4.64, "oxygen_bond_angstrom": 1.901, "share_of_its_oxygens_on_Si": 0.63, "share_of_its_oxygens_on_Hf": 0.42}}, "Si_O_Si_bridges": 35, "oxygens_on_one_Si": 25, "O_O_bonds": 0}, "structure_from_the_learned_potentials": {"cell_angstrom": [10.5, 10.5, 29.0], "elements": "O O O O Si O O Si Si Si O O Si O O O O Si Si O O O O O Si Si O Si O O O O O Si Si Si O Si Si Si Si O O O O O O Si O O O O O O O O O O Si Si Si O O Si O O Si O O O Si O O O O O Hf O O Hf O O O O Hf O O O O O O O Hf O Hf O Hf O O Hf O O Hf Hf Hf Hf O Hf Hf O O Hf O O Hf O O O O O O Hf Hf O Hf O O O O O Hf Hf Hf O O Hf O Hf O O Hf O O O O O O Ga O O O O Ti Ga Ti Ti O Ga O O O O O O Ga Ti", "tags": "1011010000011000100100010110010101111111100011011001010111101110100100012111122221221221111122111222111211122112121221212111211212122222122112221111111111111111111111", "positions_angstrom": [[2.266, 6.123, 10.38], [8.428, 9.501, 7.525], [1.206, 2.671, 9.69], [6.998, 5.814, 15.292], [6.46, 1.243, 6.048], [5.518, 7.071, 13.51], [7.334, 5.438, 5.765], [0.918, 10.482, 6.562], [5.293, 10.36, 8.293], [8.407, 6.592, 6.224], [3.147, 2.494, 6.131], [5.85, 5.647, 17.761], [5.743, 8.812, 10.6], [2.041, 4.934, 6.102], [6.105, 4.55, 8.015], [6.341, 0.931, 7.641], [5.219, 10.181, 9.889], [0.314, 2.493, 8.375], [7.405, 8.448, 8.22], [1.912, 0.119, 10.049], [0.814, 1.424, 7.285], [8.409, 8.034, 5.393], [5.873, 8.886, 7.832], [4.725, 5.203, 10.24], [0.693, 5.272, 6.969], [6.489, 2.279, 10.976], [7.2, 2.546, 14.178], [3.574, 0.929, 6.176], [9.287, 2.164, 8.768], [5.48, 2.808, 9.818], [3.861, 0.274, 7.652], [1.842, 4.778, 14.412], [2.281, 0.068, 5.664], [0.812, 9.713, 9.368], [0.36, 9.325, 15.698], [5.678, 6.173, 16.244], [9.363, 8.525, 11.854], [0.938, 6.678, 9.71], [9.066, 1.222, 10.071], [5.728, 8.722, 13.62], [0.685, 3.758, 14.966], [7.872, 6.982, 7.716], [10.147, 10.115, 5.614], [5.003, 0.852, 5.378], [1.173, 0.206, 12.741], [0.899, 8.238, 9.985], [0.218, 3.897, 7.634], [5.623, 2.612, 13.685], [6.337, 2.956, 17.692], [9.927, 5.966, 6.198], [1.153, 6.205, 8.197], [4.55, 7.712, 10.569], [7.592, 0.254, 5.388], [3.854, 10.298, 17.488], [3.555, 4.084, 8.142], [7.472, 1.096, 10.383], [2.574, 2.248, 12.416], [1.395, 2.315, 15.145], [9.03, 7.065, 11.457], [6.264, 4.364, 6.383], [3.767, 6.318, 10.897], [9.81, 10.303, 9.76], [9.989, 6.24, 10.465], [4.898, 4.13, 9.056], [9.808, 1.765, 11.449], [6.743, 2.852, 5.934], [3.355, 4.049, 6.516], [5.458, 4.252, 13.366], [0.94, 9.397, 7.766], [4.732, 4.597, 5.828], [8.635, 9.6, 5.915], [7.198, 8.311, 9.879], [4.632, 9.53, 21.806], [8.442, 9.331, 17.984], [7.111, 8.894, 14.423], [6.022, 4.295, 19.811], [9.851, 4.411, 18.281], [7.4, 0.783, 23.566], [2.102, 9.528, 21.6], [0.86, 2.53, 23.188], [7.4, 7.786, 23.578], [8.62, 7.776, 20.004], [7.4, 4.278, 23.572], [4.957, 4.284, 23.615], [5.229, 1.349, 17.334], [4.957, 7.778, 23.617], [4.636, 2.532, 21.801], [6.097, 7.834, 19.446], [8.569, 0.73, 19.962], [8.55, 4.325, 19.902], [3.314, 4.372, 20.009], [9.908, 9.027, 14.432], [6.105, 2.53, 23.195], [9.879, 9.529, 21.809], [8.114, 10.323, 15.228], [4.482, 5.276, 15.587], [7.305, 2.634, 19.391], [4.958, 0.782, 23.617], [7.351, 6.038, 21.617], [6.104, 9.53, 23.198], [0.355, 9.18, 19.037], [3.062, 7.755, 19.984], [2.545, 1.186, 14.006], [0.855, 6.03, 23.191], [2.364, 2.47, 19.451], [2.406, 9.513, 19.191], [9.946, 0.073, 16.346], [3.517, 7.78, 22.086], [6.1, 6.031, 23.198], [0.598, 6.339, 18.669], [3.751, 2.751, 17.976], [8.764, 7.782, 22.099], [0.3, 4.59, 16.369], [7.35, 9.532, 21.613], [7.079, 6.071, 19.468], [4.634, 6.032, 21.798], [10.212, 4.284, 23.619], [9.05, 2.484, 18.076], [2.154, 7.783, 23.564], [6.138, 0.742, 19.062], [9.88, 6.034, 21.805], [1.657, 6.439, 16.778], [7.1, 9.487, 19.538], [0.832, 3.727, 19.262], [3.52, 4.281, 22.083], [3.316, 0.701, 20.014], [4.426, 9.486, 14.212], [2.107, 2.533, 21.6], [6.611, 0.492, 16.209], [2.154, 4.277, 23.557], [3.675, 8.886, 16.066], [3.522, 0.78, 22.083], [8.768, 4.282, 22.098], [10.213, 0.782, 23.618], [9.883, 2.534, 21.805], [0.859, 9.528, 23.19], [1.223, 1.002, 18.606], [8.77, 0.781, 22.095], [2.153, 0.778, 23.554], [9.902, 3.565, 13.951], [9.836, 0.551, 18.37], [2.104, 6.037, 21.604], [10.211, 7.778, 23.622], [7.356, 2.536, 21.611], [7.611, 3.29, 11.669], [7.986, 6.206, 12.273], [6.08, 9.19, 12.112], [4.608, 4.366, 18.488], [5.581, 1.815, 12.247], [5.283, 7.73, 16.272], [3.022, 5.562, 17.882], [3.5, 6.089, 12.459], [9.655, 7.807, 18.448], [2.314, 6.032, 19.646], [6.641, 5.664, 13.537], [3.367, 5.716, 14.192], [2.678, 7.173, 15.126], [1.474, 1.546, 11.128], [8.613, 6.177, 18.038], [0.111, 7.95, 16.581], [4.466, 1.976, 14.651], [8.779, 0.671, 13.511], [2.45, 8.185, 17.528], [1.851, 9.873, 15.358], [10.067, 9.92, 12.816], [8.702, 2.526, 13.0]]}, "structure_after_r2SCAN": {"cell_angstrom": [10.5, 10.5, 29.0], "elements": "O O O O Si O O Si Si Si O O Si O O O O Si Si O O O O O Si Si O Si O O O O O Si Si Si O Si Si Si Si O O O O O O Si O O O O O O O O O O Si Si Si O O Si O O Si O O O Si O O O O O Hf O O Hf O O O O Hf O O O O O O O Hf O Hf O Hf O O Hf O O Hf Hf Hf Hf O Hf Hf O O Hf O O Hf O O O O O O Hf Hf O Hf O O O O O Hf Hf Hf O O Hf O Hf O O Hf O O O O O O Ga O O O O Ti Ga Ti Ti O Ga O O O O O O Ga Ti", "tags": "1011010000011000100100010110010101111111100011011001010111101110100100012111122221221221111122111222111211122112121221212111211212122222122112221111111111111111111111", "positions_angstrom": [[2.481, 6.265, 10.32], [8.428, 9.501, 7.525], [1.174, 2.595, 9.727], [7.085, 5.201, 15.038], [6.46, 1.243, 6.048], [6.014, 6.632, 13.085], [7.334, 5.438, 5.765], [0.918, 10.482, 6.562], [5.293, 10.36, 8.293], [8.407, 6.592, 6.224], [3.147, 2.494, 6.131], [6.212, 5.05, 17.625], [5.873, 8.852, 10.626], [2.041, 4.934, 6.102], [6.105, 4.55, 8.015], [6.341, 0.931, 7.641], [5.259, 10.187, 9.902], [0.314, 2.493, 8.375], [7.405, 8.448, 8.22], [1.964, 0.027, 10.006], [0.814, 1.424, 7.285], [8.409, 8.034, 5.393], [5.873, 8.886, 7.832], [4.838, 5.218, 10.236], [0.693, 5.272, 6.969], [6.449, 2.244, 10.98], [7.115, 2.287, 14.138], [3.574, 0.929, 6.176], [9.287, 2.164, 8.768], [5.44, 2.801, 9.835], [3.861, 0.274, 7.652], [1.952, 4.276, 14.194], [2.281, 0.068, 5.664], [0.799, 9.67, 9.366], [0.675, 8.799, 15.59], [5.879, 5.564, 16.122], [9.386, 8.203, 11.866], [1.074, 6.645, 9.72], [9.069, 1.228, 10.077], [6.09, 8.254, 13.473], [0.824, 3.337, 14.912], [7.872, 6.982, 7.716], [10.147, 10.115, 5.614], [5.003, 0.852, 5.378], [1.14, -0.024, 12.656], [0.8, 8.185, 9.963], [0.218, 3.897, 7.634], [5.545, 2.279, 13.616], [6.689, 2.36, 17.704], [9.927, 5.966, 6.198], [1.153, 6.205, 8.197], [4.682, 7.752, 10.676], [7.592, 0.254, 5.388], [4.187, 9.69, 17.425], [3.555, 4.084, 8.142], [7.474, 1.135, 10.35], [2.628, 1.987, 12.435], [1.463, 1.876, 15.144], [9.37, 6.673, 11.66], [6.264, 4.364, 6.383], [3.939, 6.344, 10.953], [9.831, 10.311, 9.805], [10.335, 5.972, 10.602], [4.898, 4.13, 9.056], [9.704, 1.734, 11.52], [6.743, 2.852, 5.934], [3.355, 4.049, 6.516], [5.244, 3.911, 13.302], [0.94, 9.397, 7.766], [4.732, 4.597, 5.828], [8.635, 9.6, 5.915], [7.255, 8.38, 9.842], [5.052, 8.978, 21.74], [8.76, 8.813, 17.815], [7.412, 8.377, 14.385], [6.424, 3.76, 19.756], [10.237, 3.872, 18.245], [7.821, 0.231, 23.5], [2.523, 8.976, 21.534], [1.281, 1.978, 23.122], [7.82, 7.234, 23.511], [9.023, 7.277, 19.915], [7.82, 3.727, 23.506], [5.377, 3.732, 23.548], [5.538, 0.741, 17.432], [5.377, 7.226, 23.551], [5.056, 1.98, 21.735], [6.49, 7.265, 19.37], [8.991, 0.163, 19.89], [8.945, 3.785, 19.847], [3.734, 3.805, 19.956], [10.177, 8.538, 14.351], [6.526, 1.979, 23.128], [10.299, 8.977, 21.743], [8.373, 9.713, 15.366], [4.591, 4.734, 15.569], [7.723, 2.065, 19.343], [5.379, 0.23, 23.551], [7.772, 5.487, 21.551], [6.524, 8.978, 23.132], [0.715, 8.655, 18.933], [3.456, 7.222, 19.91], [2.575, 0.793, 13.95], [1.275, 5.479, 23.124], [2.745, 1.934, 19.407], [2.791, 8.971, 19.098], [10.335, -0.439, 16.289], [3.938, 7.228, 22.02], [6.52, 5.479, 23.132], [0.95, 5.838, 18.632], [4.109, 2.206, 17.915], [9.185, 7.23, 22.033], [0.605, 4.168, 16.329], [7.77, 8.98, 21.547], [7.456, 5.504, 19.39], [5.055, 5.48, 21.732], [10.633, 3.732, 23.553], [9.443, 1.95, 18.023], [2.574, 7.232, 23.498], [6.543, 0.149, 19.072], [10.301, 5.482, 21.739], [2.045, 5.91, 16.733], [7.524, 8.894, 19.481], [1.241, 3.231, 19.215], [3.941, 3.73, 22.016], [3.738, 0.167, 19.927], [4.735, 8.844, 14.112], [2.527, 1.981, 21.534], [6.828, 0.018, 16.119], [2.574, 3.725, 23.491], [3.975, 8.32, 15.917], [3.942, 0.229, 22.017], [9.188, 3.73, 22.031], [10.634, 0.23, 23.551], [10.303, 1.982, 21.739], [1.279, 8.976, 23.124], [1.616, 0.473, 18.562], [9.191, 0.23, 22.028], [2.574, 0.226, 23.488], [9.927, 3.148, 14.064], [10.249, 0.004, 18.299], [2.524, 5.485, 21.538], [10.632, 7.227, 23.555], [7.776, 1.984, 21.545], [7.46, 3.276, 11.827], [8.482, 5.686, 12.467], [6.368, 9.101, 12.123], [5.004, 3.802, 18.43], [5.565, 1.559, 12.151], [5.549, 7.134, 16.172], [3.383, 5.039, 17.874], [3.638, 5.994, 12.494], [10.052, 7.238, 18.341], [2.711, 5.494, 19.596], [6.85, 5.057, 13.266], [3.569, 5.091, 14.037], [2.954, 6.615, 15.063], [1.546, 1.421, 11.103], [8.982, 5.629, 17.967], [0.446, 7.425, 16.483], [4.46, 1.515, 14.542], [8.879, 0.322, 13.686], [2.765, 7.658, 17.454], [2.15, 9.368, 15.2], [10.103, 9.586, 12.826], [8.696, 2.178, 13.113]]}, "run_times": ["melt and quench of 2 cells with the learned potential PET-MAD, 64 runs (166 atoms): 3,446 to 5,649 s each on 4 vCPUs (AMD EPYC).", "r²SCAN relaxation, 128 runs (166 atoms): 92 to 744 s each on 16 vCPUs (AMD EPYC, Intel Xeon).", "HSE06 single point, 4 runs (166 atoms): 446 to 1,304 s each on 16 vCPUs (AMD EPYC, Intel Xeon)."]}